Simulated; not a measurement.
{"formula": "Na2PuSnS4", "space_group": "P2/m", "property": "relaxed structure and formation energy", "method": {"name": "r²SCAN", "program": "dft", "known_error": "On compounds of Pa to Cm in our tests, with or without rVV10, it missed over 50 measured formation enthalpies by 0.07 to 0.08 eV per atom and 147 volumes by 2.2% on average."}, "notes": ["A learned potential took the relaxation's first steps, and DFT finished it. No distortion of lower symmetry was looked for, except any that an order of spins or orbitals brings, so the crystal may be unstable against one.", "The values with spin–orbit coupling rest on a further run, with no atom moved and the spins started along c. All the others leave it out. With Pa to Cm we haven't tested the coupling's effect on the formation energy against measurement, and it can differ much between functionals and between programs.", "The hull is built from a list of measured and predicted phases of these elements, in the same method. Most of those were relaxed by a learned potential and then loosely by DFT, which in a few left the potential's cell as it was.", "In our tests the cohesive energies of Th to Cm missed by up to 1 eV per atom.", "The density takes Pu's mass number as 244.", "The states at the Fermi level are averaged over about 0.1 eV.", "A label such as Na1 counts that element's sites, in the structure's order.", "Our list of phases has no other structure of this formula, so none was compared.", "A partly filled 5f shell has several states in r²SCAN, and a calculation can end in one that is up to 0.1 eV per atom above the lowest, with another gap and another ranking of the magnetic orders.", "The moments on plutonium are the spins alone, without the orbital moment, which opposes the spin and is usually as large or larger. The real moments on plutonium, and their order, may be quite different, or they may vanish. With five 5f electrons plutonium's real moment is about 1 μB at most, and with six it is zero, so a larger spin here doesn't mean a larger real moment.", "Plutonium has no stable isotope, so this crystal is radioactive.", "r²SCAN can give a metal moments that are too large, or that the real one lacks, and can choose the wrong order."], "caution": "Some of these results are doubtful; see the notes after them.", "structure": {"cell": {"a": 6.964, "b": 4.021, "c": 7.003, "beta": 109.2}, "sites": [["Na", "1a", 0, 0, 0], ["Na", "1f", 0, 0.5, 0.5], ["Pu", "1e", 0.5, 0.5, 0], ["Sn", "1g", 0.5, 0, 0.5], ["S", "2m", 0.271, 0, 0.7523], ["S", "2n", 0.2722, 0.5, 0.2574]], "relaxed_in": "r²SCAN", "before_relaxation": {"source": "a calculated one from the Alexandria database", "space_group": "P2/m", "cell": {"a": 6.971, "b": 4.034, "c": 7.125, "beta": 109.36}, "sites": [["Na", "1a", 0, 0, 0], ["Na", "1f", 0, 0.5, 0.5], ["Pu", "1e", 0.5, 0.5, 0], ["Sn", "1g", 0.5, 0, 0.5], ["S", "2m", 0.2758, 0, 0.7662], ["S", "2n", 0.273, 0.5, 0.2422]]}}, "values": {"formation_energy_eV_per_atom": -1.37, "energy_above_hull_meV_per_atom": 47, "cohesive_energy_eV_per_atom": 3.93, "band_gap_eV": 0.0, "states_at_fermi_level_per_eV_per_atom": 0.29, "unenhanced_sommerfeld_coefficient_mJ_per_K2_per_mol_of_atoms": 0.7, "density_g_per_cm3": 4.82, "volume_Å3_per_atom": 23.15, "magnetic_order": "antiferromagnetic", "kind_of_order_is_decided_in_this_method": true, "net_moment_μB_per_formula_unit": 0.0, "formation_energy_with_spin_orbit_eV_per_atom": -1.36, "band_gap_with_spin_orbit_eV": 0.0, "states_at_fermi_level_with_spin_orbit_per_eV_per_atom": 0.69, "dimensions_of_bonding": 3, "is_polar": false, "nearest_neighbours_Å": {"Sn–S": 2.74, "Pu–S": 2.77, "Na–S": 2.92}, "neighbours": {"Na1": "6 S (4 at 2.94 and 2 at 2.95 Å) [NaS₆ octahedron, angles 86 to 94°]", "Na2": "6 S (4 at 2.92 and 2 at 2.93 Å) [NaS₆ octahedron, angles 86 to 94°]", "Pu": "6 S (2 at 2.77 and 4 at 2.79 Å) [PuS₆ octahedron, angles 86 to 94°]", "Sn": "6 S (2 at 2.74 and 4 at 2.77 Å) [SnS₆ octahedron, angles 87 to 93°]", "S1": "1 Sn at 2.74 Å, 2 Pu at 2.79 Å and 3 Na (2 at 2.92 and 1 at 2.95 Å)", "S2": "1 Pu at 2.77 Å, 2 Sn at 2.77 Å and 3 Na (1 at 2.93 and 2 at 2.94 Å)"}, "lowest_mixture_of_other_formulas": [{"formula": "NaPuS2", "space_group": "R-3m", "share_of_atoms": 0.5, "formation_energy_eV_per_atom": -1.938, "structure_is_by_analogy": true}, {"formula": "Na2SnS3", "space_group": "C2/c", "share_of_atoms": 0.375, "formation_energy_eV_per_atom": -1.033, "structure_is_by_analogy": true}, {"formula": "SnS", "space_group": "Pnma", "share_of_atoms": 0.125, "formation_energy_eV_per_atom": -0.488, "structure_is_from": "the Materials Project"}], "energy_above_that_mixture_meV_per_atom": 47}, "notes_on_the_results": {"notes": ["Through its 6 S, Na1 shares edges with 6 Na, 4 Pu and 2 Sn, and corners with 6 Sn. Through its 6 S, Na2 shares edges with 6 Na, 2 Pu and 4 Sn, and corners with 6 Pu. Through its 6 S, Pu shares edges with 6 Na, 2 Pu and 4 Sn, and corners with 6 Na. Through its 6 S, Sn shares edges with 6 Na, 4 Pu and 2 Sn, and corners with 6 Na.", "The formation energy is relative to bcc Na, distorted δ-Pu (not its usual form, antiferromagnetic in r²SCAN, unlike the real metal), grey Sn and orthorhombic S₈.", "It has no gap, as the valence and conduction bands overlap, by at least 0.57 eV. r²SCAN puts the filled 5f levels of plutonium too high and the empty ones too low, which can close a gap.", "With spin–orbit coupling it has no gap, as the valence and conduction bands overlap by at least 0.32 eV. Without it there is none, as they overlap by at least 0.57 eV. The two overlaps come from different k-points, so a change in them needn't all be the coupling's. Spin–orbit coupling's change in the states at the Fermi level is so large that it may come from a sharp peak in the density of states, and is then unreliable."]}, "run_times": {"relaxation_and_ground_state": ["The learned potential PET-OMat, first guess at the structure, which DFT may not use (8 atoms): 9 s on 4 vCPUs (AMD EPYC).", "r²SCAN single point, 3 runs (8 atoms, spin-polarised): from 66 s (54 k-points) to 2.3 min (180 k-points, light settings) on 4 vCPUs (Intel Xeon), summing to 5.6 min.", "r²SCAN single point, 15 runs (spin-polarised): from 11 s (8 atoms, 200 k-points, light settings) to 86 s (8 atoms, 490 k-points) on 16 vCPUs, summing to 9.0 min.", "r²SCAN relaxation, 4 runs (spin-polarised): from 1.9 min (8 atoms, 490 k-points, 5 steps) to 4.0 min (8 atoms, 224 k-points, 14 steps) on 16 vCPUs, summing to 12 min.", "r²SCAN single point with band energies, 3 runs (16 atoms, 245 k-points, spin-polarised): from 91 s (bands at 26 k-points) to 2.9 min (bands at 150 k-points) on 16 vCPUs (Intel Xeon), summing to 7.1 min.", "r²SCAN single point with density of states (16 atoms, 60 k-points, 480-point k-mesh for the density of states, spin-polarised): 21 s on 16 vCPUs (AMD EPYC).", "r²SCAN+SOC single point with density of states (16 atoms, 60 k-points, 480-point k-mesh for the density of states): 12 min on 16 vCPUs (Intel Xeon).", "r²SCAN+SOC single point with band energies (16 atoms, 60 k-points, bands at 11 k-points): 7.3 min on 16 vCPUs (Intel Xeon).", "Together these used 13 vCPU-hours."]}}